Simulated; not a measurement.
{"formula": "SbAsTeSe2", "space_group": "R3m", "property": "lattice thermal conductivity", "of": {"temperature_K": 300}, "method": {"name": "the phonons' Boltzmann equation with three-phonon, four-phonon and isotope scattering, and wave-like tunnelling between branches, on forces from r²SCAN+rVV10", "program": "The DFT code, phono3py 4.13 and FourPhonon 1.3, with our own scripts for the force constants", "known_error": "In our tests near 300 K, some in PBEsol, crystals that were too anharmonic for this method or had imaginary modes came out at 0.3 to 4 times the measured value."}, "notes": ["Sb and As are ordered here on sites with like surroundings, over which a real sample may mix them at random. The conductivity is the ordered model's. Scattering by disorder is left out, so the disordered alloy's may be several times lower, above all where it mixes unlike masses.", "An element's sites are numbered in the order in which the structure lists them.", "Wavevectors q are in the reciprocal axes of the conventional cell.", "The values leave out spin–orbit coupling.", "The remaining notes are on the crystal's structure and ground state.", "The ground state's two gaps alone don't show whether spin–orbit coupling has inverted the bands.", "Without spin–orbit coupling, a narrow gap in r²SCAN+rVV10 of a compound of Sb, Te, Hg or Tl can be too wide as well as too narrow.", "With spin–orbit coupling a gap in r²SCAN+rVV10 is usually too narrow, unless the bands are inverted, so it needn't be nearer the real one than the gap without."], "caution": "Some of these results are doubtful; see the notes after them.", "structure": {"cell": {"a": 3.994, "c": 29.117}, "sites": [["Sb", "3a", 0, 0, 0], ["As", "3a", 0, 0, 0.2115], ["Te", "3a", 0, 0, 0.8235], ["Se", "3a", 0, 0, 0.3875], ["Se", "3a", 0, 0, 0.6035]], "relaxed_in": "r²SCAN+rVV10", "starting_structure": "a calculated one, made by putting other elements into a structure from the Materials Project or the Crystallography Open Database and relaxing it with the learned potential PET-OMat"}, "values": {"conductivity_W_per_m_K": null}, "ground_state": {"method": "r²SCAN+rVV10", "program": "dft", "energy_above_hull_meV_per_atom": 6, "magnetic_order": "none"}, "notes_on_the_results": {"notes": ["The conductivity isn't settled, since at 300 K the calculated widths of its phonons are on average 9.4% of their frequencies, and we trust this perturbation theory only up to 8%. The fitted force constants give no imaginary phonon.", "Much of the heat would pass by tunnelling between modes, which this method overestimates in a crystal of weakly bound layers, chains or molecules. The solution itself came to 1.20 W/(m K), as a mean over directions. That and the figures below may be far off, and count as no values. In our tests, crystals that were too anharmonic mostly came out at 0.4 to 0.9 times their measured conductivities, but CuI at 4 times. The force constants were fitted to the forces in 166 randomly displaced supercells, without the long-range forces of Born charges, for which the crystal's gap in r²SCAN+rVV10 is too narrow.", "By direction, the solution came to 1.53 W/(m K) in the plane of a and b, and 0.54 along c. The lowest isn't settled, since much of it is tunnelling between modes, which this method overestimates across weakly bound layers or chains.", "The heat capacity is 1.51 MJ/(m³ K). In displacements as large as classical thermal motion's, the cubic forces are 19% of the harmonic ones. The strongest bonds set that figure, which says little of a loosely held atom. Over all the modes, most of which carry little heat, the phonons' widths are on average 9.4% of their frequencies. Four-phonon collisions make 10% of the scattering of those that carry the heat.", "Half of the heat is carried by phonons below 33 cm⁻¹, and nine tenths below 108, in a spectrum that reaches 216. Half is carried by free paths of over 15 nm, in modes that hold 1.0% of the heat capacity. Half is carried by phonons that are faster than 1.7 km/s, and half by those that live longer than 6.9 ps. These medians follow whichever modes still carry the heat, so more scattering can raise them.", "By frequency, in steps of 20 cm⁻¹ from zero, the shares of the heat are 25, 35, 15, 8, 7, 3, 2 and 3%, with 3% above 160. By branch, counted from the lowest at each wavevector, the first 6 carry 25, 24, 27, 3, 4 and 3%, and the other 9 together 14%.", "These are the 8 modes with the largest shares of the heat on this mesh of 2,601 wavevectors, each with its number of equivalent wavevectors, its frequency, speed and lifetime, and their joint share: branch 3 at q = (0, 0, 1/3), ×2, 10 cm⁻¹, 2.6 km/s, 160 ps, 3.7%; branch 3 at q = (1/17, 0, 0), ×6, 22 cm⁻¹, 3.8 km/s, 13 ps, 3.0%; branch 1 at q = (1/17, 0, 0), ×6, 11 cm⁻¹, 2.0 km/s, 45 ps, 3.0%; branch 2 at q = (0, 1/17, 1/3), ×6, 12 cm⁻¹, 1.7 km/s, 65 ps, 2.4%; branch 2 at q = (1/17, 0, 0), ×6, 13 cm⁻¹, 2.2 km/s, 30 ps, 2.4%; branch 3 at q = (1/17, 0, 1/3), ×6, 22 cm⁻¹, 3.5 km/s, 14 ps, 2.2%; branch 1 at q = (1/17, 0, 1/3), ×6, 15 cm⁻¹, 2.0 km/s, 36 ps, 2.0%; branch 3 at q = (0, 1/17, 1/3), ×6, 25 cm⁻¹, 3.6 km/s, 12 ps, 1.9%. The modes nearest Γ also stand for the longer waves that the mesh misses, so their shares, and those of the lowest frequencies, depend on the mesh.", "It would be 9% higher without four-phonon scattering, the same with one isotope of each element, and the same by relaxation times, which treat every collision as resisting the flow. Tunnelling between modes gives 26% of it, or 0.32 W/(m K), which is left out of the shares of the heat above. Our own correction for the longest sound waves, which phono3py's mesh samples poorly, gives 7% of the conductivity. In grains of 100 nm, whose walls scatter every phonon, it is 1.01 W/(m K), or 84% as much. That includes 0.32 W/(m K) of tunnelling, which was calculated again with the walls' scattering added to the modes' widths. Of the heat in those grains, tunnelling aside, half is carried below 40 cm⁻¹ and nine tenths below 120, and the lowest three branches carry 70%. Tunnelling isn't calculated again for the mean values without four-phonon scattering and with one isotope of each element, but is held at 0.32 W/(m K).", "By the fitted force constants, the lowest optical mode at Γ is 50 cm⁻¹, moving the atoms mostly perpendicular to c, with 31% of its kinetic energy on As, 28% on Sb, 24% on Te and 18% on Se (17% on Se1); and the lowest mode of the waves that double the cell, at q = (0, 0, 3/2), is 17 cm⁻¹, moving the atoms mostly perpendicular to c, with 29% of its kinetic energy on Sb, 25% on Te, 24% on Se (13% on Se2 and 11% on Se1) and 22% on As. Under 40 cm⁻¹ the fit can be off by tens of cm⁻¹, and can hide a weak instability. A mode can be low because its atoms are heavy, so these shares needn't show which atom is held most loosely.", "At 300 K its phonons are strongly damped. Heat then also shifts their frequencies, which is left out, and can change the value by a third or more.", "A separate calculation of its harmonic spectrum, by frozen waves, found no imaginary mode at its own wavevectors."]}, "run_times": {"this_property": ["Drawing of randomly displaced supercells: 1 s on 4 vCPUs (AMD EPYC).", "r²SCAN+rVV10 single point, 170 runs: from 11 s (20 atoms, 3×3×3 k-mesh) to 72 s (30 atoms, 72 k-points) on 16 vCPUs (AMD EPYC), summing to 68 min.", "phono3py and FourPhonon, phonon Boltzmann transport with three-phonon scattering and randomly sampled four-phonon processes, after a fit of force constants to given forces (5 atoms, 2,601 three-phonon q-points): 4.5 min on 16 vCPUs (AMD EPYC).", "Together these used 19 vCPU-hours."]}}